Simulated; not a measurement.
{"formula": "La14MgSn", "space_group": "P4/mmm", "property": "a calculation that gave no result", "of": {"calculation": "a calculation of field gradients", "settings": {"element": "La", "spin_orbit": false}}, "method": {"name": "a calculation of field gradients, for the crystal as relaxed in r²SCAN", "program": "dft"}, "caution": "The crystal's structure or ground state is in some doubt; see the notes after the results.", "structure": {"cell": {"a": 7.364, "c": 10.435}, "sites": [["La", "1a", 0, 0, 0], ["La", "1c", 0.5, 0.5, 0], ["La", "2e", 0, 0.5, 0.5], ["La", "2f", 0, 0.5, 0], ["La", "8r", 0.2525, 0.2525, 0.2569], ["Mg", "1b", 0, 0, 0.5], ["Sn", "1d", 0.5, 0.5, 0.5]], "relaxed_in": "r²SCAN", "starting_structure": "a calculated one from the Alexandria database"}, "ground_state": {"method": "r²SCAN", "program": "dft", "energy_above_hull_meV_per_atom": 20, "magnetic_order": "antiferromagnetic"}, "notes_on_the_results": {"notes": ["The electrons settled in another state when they were calculated again.", "The remaining notes are on the crystal's structure and ground state.", "Only some starts reach its moments, and DFT often gives such a metal moments that the real one lacks, so this one's may not be real."]}, "run_times": {"this_calculation": ["r²SCAN single point with electric field gradients, 2 runs (32 atoms, 100 k-points, spin-polarised): 4.2 to 5.0 min each on 16 vCPUs (AMD EPYC)."]}}